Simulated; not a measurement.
{"formula": "Pb2(BO3)F", "space_group": "P6_3/m", "property": "lattice thermal conductivity", "of": {"temperature_K": 600}, "method": {"name": "the phonons' Boltzmann equation with three-phonon, four-phonon and isotope scattering, and wave-like tunnelling between branches, on forces from r²SCAN", "program": "The DFT code, phono3py 4.13 and FourPhonon 1.3, with our own scripts for the force constants", "known_error": "In our tests near 300 K, some in PBEsol, crystals that were too anharmonic for this method or had imaginary modes came out at 0.3 to 4 times the measured value."}, "notes": ["Wavevectors q are in the reciprocal axes of the conventional cell.", "The vibrations are calculated without spin–orbit coupling, which can shift them with such heavy atoms.", "The remaining notes are on the crystal's structure and ground state.", "The gap in r²SCAN is typically 20 to 30% too narrow, by our tests.", "With spin–orbit coupling a gap in r²SCAN is usually too narrow, so it needn't be nearer the real one than the gap without."], "caution": "Some of these results are doubtful; see the notes after them.", "values": {"conductivity_W_per_m_K": null}, "structure": {"cell": {"a": 7.292, "c": 14.668}, "sites": [["Pb", "12i", 0.0118, 0.3252, 0.1065], ["B", "6h", 0.0071, 0.6414, 0.25], ["O", "6h", 0.0014, 0.4489, 0.25], ["O", "12i", 0.0072, 0.7318, 0.1674], ["F", "2b", 0, 0, 0], ["F", "4f", "1/3", "2/3", 0.0705]], "relaxed_in": "r²SCAN", "starting_structure": "a measured one from the Crystallography Open Database"}, "ground_state": {"method": "r²SCAN", "program": "dft", "energy_above_hull_meV_per_atom": 0, "magnetic_order": "none"}, "notes_on_the_results": {"notes": ["The conductivity isn't settled, since at 600 K the calculated widths of its phonons are on average 19.4% of their frequencies, counting none as over 100%, and we trust this perturbation theory only up to 8%. Without four-phonon scattering, whose calculated rates are unsure once they are so high, the mean width would be 8.5%. The fitted force constants give no imaginary phonon.", "The solution itself came to 0.65 W/(m K), as a mean over directions. That and the figures below may be far off, and count as no values. In our tests, crystals that were too anharmonic mostly came out at 0.4 to 0.9 times their measured conductivities, but CuI at 4 times. The force constants were fitted to the forces in 34 randomly displaced supercells, with Born charges found by perturbation theory with r²SCAN.", "By direction, the solution came to 0.68 W/(m K) in the plane of a and b, and 0.58 along c.", "The heat capacity is 2.32 MJ/(m³ K). In displacements as large as classical thermal motion's, the cubic forces are 23% of the harmonic ones. The strongest bonds set that figure, which says little of a loosely held atom. Over all the modes, most of which carry little heat, the phonons' widths are on average 19.4% of their frequencies, and would be 8.5% without four-phonon scattering. Four-phonon collisions make 36% of the scattering of those that carry the heat.", "Half of the heat is carried by phonons below 24 cm⁻¹, and nine tenths below 255, in a spectrum that reaches 1331 and whose widest gap runs from 923 to 1194. Half is carried by free paths of over 4.3 nm, in modes that hold 0.65% of the heat capacity. Half is carried by phonons that are faster than 1.4 km/s, and half by those that live longer than 2.9 ps. These medians follow whichever modes still carry the heat, so more scattering can raise them.", "By frequency, in steps of 100 cm⁻¹ from zero, the shares of the heat are 83, 4, 3, 4, 0 and 3%, with 3% above 600. By branch, counted from the lowest at each wavevector, the first 6 carry 18, 26, 16, 6, 8 and 2%, and the other 120 together 26%.", "These are the 8 modes with the largest shares of the heat on this mesh of 147 wavevectors, each with its number of equivalent wavevectors, its frequency, speed and lifetime, and their joint share: branch 2 at q = (1/7, 0, 0), ×6, 13 cm⁻¹, 1.7 km/s, 20 ps, 12.2%; branch 3 at q = (1/7, 0, 0), ×6, 23 cm⁻¹, 2.7 km/s, 5.9 ps, 8.9%; branch 1 at q = (1/7, 0, 1/3), ×12, 16 cm⁻¹, 1.4 km/s, 6.8 ps, 5.3%; branch 5 at q = (1/7, 0, 1/3), ×12, 27 cm⁻¹, 2.1 km/s, 2.5 ps, 4.2%; branch 2 at q = (1/7, 0, 1/3), ×12, 17 cm⁻¹, 1.5 km/s, 4.6 ps, 4.1%; branch 1 at q = (1/7, 0, 0), ×6, 11 cm⁻¹, 1.6 km/s, 6.9 ps, 3.6%; branch 2 at q = (1/7, 1/7, 0), ×6, 22 cm⁻¹, 1.5 km/s, 5.8 ps, 2.0%; branch 1 at q = (2/7, 0, 1/3), ×12, 24 cm⁻¹, 1.4 km/s, 3.4 ps, 1.8%. The modes nearest Γ also stand for the longer waves that the mesh misses, so their shares, and those of the lowest frequencies, depend on the mesh. The four-phonon rates are sampled at random, so the lifetime and share of a mode that is scattered mostly that way can be far off.", "It would be 22% higher without four-phonon scattering, the same with one isotope of each element, and the same by relaxation times, which treat every collision as resisting the flow. Tunnelling between modes gives 68% of it, or 0.44 W/(m K), which is left out of the shares of the heat above. Our own correction for the longest sound waves, which phono3py's mesh samples poorly, gives 5% of the conductivity. In grains of 100 nm, whose walls scatter every phonon, it is 0.63 W/(m K), or 97% as much. That includes 0.44 W/(m K) of tunnelling, which was calculated again with the walls' scattering added to the modes' widths. Of the heat in those grains, tunnelling aside, half is carried below 27 cm⁻¹ and nine tenths below 302, and the lowest three branches carry 56%. With tunnelling, the conductivity within such a grain is 0.66 W/(m K) along a, 0.66 along b and 0.57 along c. Tunnelling isn't calculated again for the mean values without four-phonon scattering and with one isotope of each element, but is held at 0.44 W/(m K).", "By the fitted force constants, the lowest optical mode at Γ is 23 cm⁻¹, moving the atoms mostly perpendicular to c, with 86% of its kinetic energy on Pb; and the lowest mode of the waves that double the cell, at A, is 15 cm⁻¹, moving the atoms mostly perpendicular to c, with 85% of its kinetic energy on Pb. Under 40 cm⁻¹ the fit can be off by tens of cm⁻¹, and can hide a weak instability. A mode can be low because its atoms are heavy, so these shares needn't show which atom is held most loosely.", "At 600 K its phonons are strongly damped. Heat then also shifts their frequencies, which is left out, and can change the value by a third or more. The widths and the four-phonon share may be too high, and the conductivity too low, since the crystal has stiff bonds, with phonons up to 1331 cm⁻¹, and where such bonds swing, as in a molecular ion, this method can overstate four-phonon scattering.", "A separate calculation of its harmonic spectrum, by frozen waves, found no imaginary mode at its own wavevectors.", "The remaining notes are on the crystal's structure and ground state.", "The ground state's band edges weren't searched for again with spin–orbit coupling, so its gap with that may be too wide."]}, "run_times": {"this_property": ["Drawing of randomly displaced supercells: 4 s on 4 vCPUs (AMD EPYC).", "r²SCAN single point, 38 runs: from 14 s (168 atoms, 2 k-points) to 50 s (210 atoms, 2 k-points) on 16 vCPUs (AMD EPYC), summing to 17 min.", "r²SCAN DFPT permittivity and Born charges with their ground state (42 atoms, 32 k-points, further k-points of its own for the field's response): 47 s on 16 vCPUs (AMD EPYC).", "phono3py and FourPhonon, phonon Boltzmann transport with three-phonon scattering and randomly sampled four-phonon processes, after a fit of force constants to given forces (42 atoms, 147 three-phonon q-points): 5.5 min on 16 vCPUs (Intel Xeon).", "Together these used 6.3 vCPU-hours."]}}